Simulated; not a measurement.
{"formula": "Mg6ZnGa5", "space_group": "Cmmm", "property": "electric field gradients and quadrupole couplings", "method": {"name": "r²SCAN", "program": "dft", "known_error": "In our tests on 74 crystals, 83 quadrupole couplings of various elements lay typically 10% from the measured ones, and within 25% four times in five, though small ones can be far off."}, "notes": ["The gradients are for atoms at rest. Vzz is the tensor's principal value of largest size. A coupling is the size of eQVzz/h, for the isotope's tabulated quadrupole moment Q (Stone, IAEA, INDC(NDS)-0833, 2021). A site's number counts its element's sites in the structure's order."], "caution": "Some of these results are doubtful; see the notes after them.", "structure": {"cell": {"a": 4.237, "b": 12.734, "c": 8.109}, "sites": [["Mg", "4k", 0, 0, 0.2529], ["Mg", "8n", 0, 0.3334, 0.2439], ["Zn", "2b", 0.5, 0, 0], ["Ga", "2c", 0.5, 0, 0.5], ["Ga", "4i", 0, 0.16, 0], ["Ga", "4j", 0, 0.1705, 0.5]], "relaxed_in": "r²SCAN", "starting_structure": "a calculated one from the Alexandria database"}, "values": {"sites": {"Mg1": {"Vzz_1e21_V_per_m2": 0.09, "asymmetry": 0.74, "isotope": "25Mg", "quadrupole_coupling_size_MHz": 0.414, "highest_NQR_line_MHz": 0.114}, "Mg2": {"Vzz_1e21_V_per_m2": 0.21, "asymmetry": 0.53, "isotope": "25Mg", "quadrupole_coupling_size_MHz": 0.992, "highest_NQR_line_MHz": 0.283}, "Zn": {"Vzz_1e21_V_per_m2": null}, "Ga1": {"Vzz_1e21_V_per_m2": -3.56, "asymmetry": 0.21, "Vzz_axis": "along c", "isotope": "69Ga", "quadrupole_coupling_size_MHz": 14.7, "highest_NQR_line_MHz": 7.41}, "Ga2": {"Vzz_1e21_V_per_m2": -3.54, "asymmetry": 0.33, "Vzz_axis": "along c", "isotope": "69Ga", "quadrupole_coupling_size_MHz": 14.6, "highest_NQR_line_MHz": 7.45}, "Ga3": {"Vzz_1e21_V_per_m2": -3.0, "asymmetry": 0.06, "Vzz_axis": "along c", "isotope": "69Ga", "quadrupole_coupling_size_MHz": 12.4, "highest_NQR_line_MHz": 6.21}}}, "ground_state": {"method": "r²SCAN", "program": "dft", "energy_above_hull_meV_per_atom": 55, "magnetic_order": "none"}, "notes_on_the_results": {"notes": ["In 10²¹ V/m², Vzz comes out as +0.34 (asymmetry 0.23) at Zn. That isn't given as a value, since it changes much with the k-points.", "At Ga2, a coarser mesh of k-points changes the gradient by 6%.", "At Ga3, a coarser mesh of k-points changes the gradient by 7%.", "By Löwdin's projections, Ga1's p orbital along the axis of Vzz holds 1.21 electrons, and the two across it 0.84 each on average; Ga2's p orbital along the axis of Vzz holds 1.18 electrons, and the two across it 1.00 each on average; Ga3's p orbital along the axis of Vzz holds 1.15 electrons, and the two across it 0.83 each on average. These counts move charge from anions to cations, so they compare only between sites with like neighbours, and to about 0.03 electron. In our tests such counts followed large changes of a gradient, but not always those of about 10%.", "At Mg1 and Mg2, a coarser mesh of k-points may change the gradient by up to a quarter, or by 0.04 × 10²¹ V/m² where it is small."]}, "run_times": {"this_property": ["r²SCAN single point with electric field gradients (12 atoms, 864 k-points): 18 s on 16 vCPUs (AMD EPYC).", "r²SCAN single point with electric field gradients (12 atoms, 384 k-points): 31 s on 4 vCPUs (AMD EPYC).", "r²SCAN single point (12 atoms, 384 k-points): 47 s on 4 vCPUs (AMD EPYC).", "Together these used 10 vCPU-minutes."]}}